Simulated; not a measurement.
{"formula": "AgCrZrS4", "space_group": "Cm", "property": "band gap and magnetic moments under pressure", "method": {"name": "r²SCAN, from cells of slightly less and more volume with the shape and atoms relaxed, at 0 K", "program": "dft", "known_error": "In our tests of r²SCAN on nine mostly stiff crystals without moments, the gap's dE/d ln V was on average 1.0 eV from the measured one and its dE/dP 7 meV per GPa, though a soft crystal's error per GPa can be many times that, and those tests say nothing of a magnet's slopes."}, "notes": ["The remaining notes are on the crystal's structure and ground state.", "r²SCAN can choose the wrong magnetic order, or give one to a crystal that really has none."], "caution": "Some of these results are doubtful; see the notes after them.", "structure": {"cell": {"a": 14.326, "b": 3.622, "c": 6.151, "beta": 116.84}, "sites": [["Ag", "2a", 0, 0, 0], ["Cr", "2a", 0.2551, 0, 0.2887], ["Zr", "2a", 0.7476, 0, 0.7628], ["S", "2a", 0.1347, 0, 0.4777], ["S", "2a", 0.3605, 0, 0.0692], ["S", "2a", 0.6476, 0, 0.0212], ["S", "2a", 0.8624, 0, 0.5465]], "relaxed_in": "r²SCAN", "starting_structure": "a calculated one from the Materials Project"}, "values": {"gap_slope_with_pressure_meV_per_GPa": -13.5, "gap_slope_with_log_volume_eV": 0.65, "least_direct_gap_slope_with_log_volume_eV": 0.38, "log_moment_slope_with_log_volume": 0.17, "hydrostatic_bulk_modulus_GPa": 48.1}, "ground_state": {"method": "r²SCAN", "program": "dft", "energy_above_hull_meV_per_atom": 32, "band_gap_eV": 1.0, "magnetic_order": "antiferromagnetic"}, "notes_on_the_results": {"notes": ["With 2% less and more volume (steps of 0.02 in ln V), and the shape and atoms relaxed, in the same magnetic order, the pressure changes by +1.07 and −0.86 GPa, which is a bulk modulus of 48.1 GPa. Each 1% of volume changes a by 0.85%, b by 0.21% and c by 0.21%, and the angles too.", "The r²SCAN gap changes by −10 meV when squeezed and by +16 meV when stretched, so dE/d ln V is 0.65 eV and dE/dP is −13.5 meV per GPa. The two sides differ, so that slope is rough.", "The least direct gap changes by −6 meV when squeezed and by +9 meV when stretched, so its dE/d ln V is 0.38 eV and its dE/dP is −7.8 meV per GPa.", "The integral of the spin density's size, which is 0.50 μB per atom, changes by −0.36% when squeezed and by +0.33% when stretched, so d ln m/d ln V is 0.17.", "A slope of under 1 eV in the volume is within the method's error, so even its sign is unsure.", "The remaining notes are on the crystal's structure and ground state.", "Another structure of this formula, one from the Materials Project in space group Imma, lies 26 meV per atom below the crystal.", "Without a U, the gap in r²SCAN of a compound with moments on an open d shell can be several times too narrow."]}, "run_times": {"this_property": ["r²SCAN relaxation in a fixed cell, 9 runs (14 atoms, 160 k-points, spin-polarised): from 36 s (4 steps) to 85 s (5 steps) on 16 vCPUs (Intel Xeon), summing to 7.6 min.", "r²SCAN single point with band energies, 3 runs (14 atoms, 160 k-points, spin-polarised): from 21 s (bands at 38 k-points) to 28 s (bands at 39 k-points) on 16 vCPUs (Intel Xeon), summing to 76 s.", "Together these used 2.4 vCPU-hours."]}}